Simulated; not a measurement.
{"formula": "Mg4Rh7P6", "space_group": "Im-3m", "property": "surface energy and work function", "of": {"face": "(1 1 1)", "terminations": ["Rh, with 3 P at 0.82 Å beneath it as cut", "3 P, with Mg4Rh6 at 0.32 Å beneath it as cut"]}, "method": {"name": "r²SCAN on a slab", "program": "dft", "known_error": "In our r²SCAN tests, work functions were 0.2 eV too low on average and up to 0.7 (37 faces of 16 crystals), and five elements' mean surface energies within 21% of measurement; compounds' are untested."}, "notes": ["The surface stress is rough: in our test on one face of a metal, it went from 0.8 to 1.9 N/m with the mesh and the thickness.", "The cut breaks 14.1 Rh–P (2.42 to 2.51 Å), 11.2 Mg–P (2.83 Å), 11.2 Mg–Rh (2.78 Å) and 5.6 Rh–Rh (2.78 Å) bonds per nm², for the two new faces together.", "The slab's two sides differ, so its energy and stress are their means, and any pair of numbers is in the order of the terminations.", "The slab is bare and stoichiometric. A learned potential (PET-OMat) chose its cut and starting positions, from which r²SCAN relaxed it, with its middle held. A reconstruction may have been missed, and no other thickness was tried."], "structure": {"cell": {"a": 7.849}, "sites": [["Mg", "8c", 0.25, 0.25, 0.25], ["Rh", "2a", 0, 0, 0], ["Rh", "12d", 0.25, 0, 0.5], ["P", "12e", 0.3198, 0, 0]], "relaxed_in": "r²SCAN", "starting_structure": "a measured one from the Crystallography Open Database", "slab": {"atoms": 85, "thickness_A": 11.3, "surface_cell": {"a": 11.1, "b": 11.1, "gamma": 60.0}}}, "values": {"mean_surface_energy_J_per_m2": 1.3, "work_function_eV": [4.39, 4.44], "mean_tensile_surface_stress_averaged_over_directions_N_per_m": 1.5, "outer_atoms_move_out_from_slab_middle_A": [{"Rh": -0.53}, {"P": -0.08}]}, "ground_state": {"method": "r²SCAN", "program": "dft", "energy_above_hull_meV_per_atom": 0, "magnetic_order": "none"}, "run_times": {"this_property": ["The learned potential PET-OMat, first guess at the structure, which DFT may not use (17 atoms): 7 s on 4 vCPUs (AMD EPYC).", "The learned potential PET-OMat, screening and relaxations of candidate slabs, 3 runs (at most 112 atoms): from 57 s (1 face) to 3.2 min (8 faces) on 16 vCPUs (AMD EPYC), summing to 5.7 min.", "r²SCAN relaxation in a fixed cell, 5 runs (cell with vacuum): from 38 s (34 atoms, 36 k-points, 5 steps) to 1.7 min (68 atoms, 20 k-points, 7 steps) on 16 vCPUs (AMD EPYC), summing to 4.6 min.", "r²SCAN single point, 8 runs: from 28 s (17 atoms, 833 k-points) to 82 s (68 atoms, 35 k-points, cell with vacuum) on 16 vCPUs (AMD EPYC), summing to 6.9 min.", "r²SCAN single point (17 atoms, 768 k-points): 56 s on 4 vCPUs (AMD EPYC).", "Together these used 4.6 vCPU-hours.", "These runs were for 5 cuts of its faces together."]}}